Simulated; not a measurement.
{"formula": "LuAl2", "space_group": "Fd-3m", "property": "relaxed structure and ground state", "method": {"name": "revPBE", "program": "dft", "in_general": "The crystal is relaxed with density functional theory in a plane-wave PAW code, using revPBE, a GGA functional, with spin. DFT starts from a learned potential's guess (PET-MAD or PET-OMat) where that lies near the starting structure, and from the starting structure too where the guess goes far. A few collinear magnetic orders are tried wherever a moment survives, and the relaxation keeps the starting symmetry unless such an order lowers it. All this is at 0 K, for perfectly ordered crystals, without zero-point energy, spin–orbit coupling, a Hubbard U or long-range dispersion forces."}, "values": {"volume_Å3_per_atom": 19.75, "density_g_per_cm3": 6.42, "formation_energy_eV_per_atom": -0.474, "band_gap_eV": 0.0, "magnetic_order": "none"}, "structure": {"origin_choice": 2, "cell": {"a": 7.796}, "sites": [["Lu", "8a", 0.125, 0.125, 0.125], ["Al", "16d", 0.5, 0.5, 0.5]], "relaxed_in": "revPBE", "starting_structure": "a calculated one from the Materials Project", "before_relaxation": {"space_group": "Fd-3m", "origin_choice": 2, "cell": {"a": 7.712}, "sites": [["Lu", "8a", 0.125, 0.125, 0.125], ["Al", "16d", 0.5, 0.5, 0.5]]}}, "notes_on_the_results": {"notes": ["Relaxed LuAl₂: space group Fd-3m, 6 atoms in the primitive cell, 19.75 Å³ per atom, 6.42 g/cm³", "Neighbours: Lu has 12 Al at 3.23 Å and 4 Lu at 3.38 Å. Al has 6 Al at 2.76 Å and 6 Lu at 3.23 Å [icosahedron].", "Formation energy: −0.474 eV per atom, from hcp Lu (space group P6_3/mmc) and fcc Al (space group Fm-3m).", "Magnetism: no moments. No lower state came from starting with parallel or opposed spins.", "Band gap (revPBE): none, so it is a metal. The density of states at the Fermi level, averaged over about 0.1 eV, is 0.63 per eV per atom."]}, "run_times": {"this_calculation": ["revPBE single point, 12 runs: from 4 s (6 atoms, 7×7×7 k-mesh, light settings) to 12 s (12 atoms, 216 k-points, spin-polarised, light settings) on 4 vCPUs (AMD EPYC), summing to 77 s.", "revPBE relaxation (6 atoms, 7×7×7 k-mesh, 5 steps): 7 s on 4 vCPUs (AMD EPYC).", "revPBE single point with band energies (6 atoms, 7×7×7 k-mesh, bands at 72 k-points): 6 s on 4 vCPUs (AMD EPYC).", "Together these used 6.0 vCPU-minutes."]}}